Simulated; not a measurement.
{"series": "A molecule breaks one of a surface atom's bonds (the etchant: HCl; the proton's relay: none; the surface: amorphous SiO₂ with 4.1 OH per nm²; the site: 3; the atom's end groups at first: F; the kind of bond: one to the solid; the earlier steps' gas: HF)", "what_changes": "the number of earlier steps on that atom", "about": "These values are gathered from the members' own records, and the series may have further members that aren't given here. A pair of members is compared in the methods that have both. The methods disagree on it if two put it in opposite orders, each by more than any stated margin, and it's otherwise too close to tell if one is within that margin. Signs are counted likewise. A percentage is null where the mean size is within the margin. Agreement between methods doesn't show that they're right.", "quantities": [{"quantity": "the barrier from the lowest earlier minimum on the surface to the saddle, in eV", "methods_and_checks": ["Plane-wave PAW DFT on slabs in the DFT code, with no zero-point terms. A learned potential proposed the structures, r²SCAN+rVV10 converged them, and any other method is a single point on those. Where 17 saddles from the same search were set against experiments, mostly for small molecules on silicon and metals, r²SCAN+rVV10's energy from the gas was off by 0.38 eV on average (70% of their mean size), and too low in 16. Against seven measured activation energies of eliminations from silanes, halodisilanes and germanes in the gas, r²SCAN+rVV10 with zero-point terms was off by 0.18 eV on average (8%), and missed our mark on the changes between like reactions (0.28 eV off, or about 100% of their mean size). On those molecules ωB97M-V (7%) and CCSD(T) (5%) met our marks. The highest step of one atom's removal didn't predict the measured activation energies of eight whole etches of Si and SiO₂, and missed our mark. Three of those, all by halogens or their atoms, had a stage for which no path to a stable product was found, and the other five were off by 0.8 eV on average (about 80%). RPBE has no dispersion term, so can put a state that dispersion binds, as it does a large adsorbed molecule, far too high. The methods' agreement is therefore also counted without it. A value “on a cluster” is a hybrid's on the slab, corrected to the named method on a cluster that is cut from it, and so isn't independent of that hybrid's."], "members": [{"member": "0, (*O)₃SiF, bond to *O (a back bond)", "note": "Its own record lists a doubt.", "r²SCAN+rVV10": 1.45, "CCSD(T) on a cluster": 1.62, "HSE06-D3(BJ)": 1.44, "rev-vdW-DF2": 1.4, "RPBE": 1.46, "ωB97M-V": 1.48}, {"member": "1, (*O)₂SiF₂, bond to *O (a back bond)", "note": "Its own record lists a doubt.", "r²SCAN+rVV10": 1.36, "CCSD(T) on a cluster": 1.56, "HSE06-D3(BJ)": 1.41, "rev-vdW-DF2": 1.34, "RPBE": 1.53, "ωB97M-V": 1.39}, {"member": "2, (*O)SiF₃, bond to *O (a back bond)", "note": "Its own record lists a doubt.", "r²SCAN+rVV10": 1.45, "CCSD(T) on a cluster": 1.62, "HSE06-D3(BJ)": 1.55, "rev-vdW-DF2": 1.5, "RPBE": 1.58, "ωB97M-V": 1.48}], "agreement": {"margin": 0.03, "all methods but CCSD(T) on a cluster and RPBE": {"on_each_member's_sign": {"agree": 3, "disagree": 0}, "on_each_pair's_order": {"agree": 1, "disagree": 0, "too_close_to_tell": 2}}, "all methods": {"on_each_member's_sign": {"agree": 3, "disagree": 0}, "on_each_pair's_order": {"agree": 1, "disagree": 1, "too_close_to_tell": 1}}, "HSE06-D3(BJ) against r²SCAN+rVV10": {"on_each_member's_sign": {"agree": 3, "disagree": 0}, "on_each_pair's_order": {"agree": 1, "disagree": 0, "too_close_to_tell": 2}, "mean_difference": 0.0467, "mean_absolute_difference_as_percent_of_the_mean_size": 3.8, "mean_absolute_difference_in_changes_between_members_as_percent_of_their_mean_size": 122.2}, "rev-vdW-DF2 against r²SCAN+rVV10": {"on_each_member's_sign": {"agree": 3, "disagree": 0}, "on_each_pair's_order": {"agree": 2, "disagree": 0, "too_close_to_tell": 1}, "mean_difference": -0.00667, "mean_absolute_difference_as_percent_of_the_mean_size": 2.8, "mean_absolute_difference_in_changes_between_members_as_percent_of_their_mean_size": 111.1}, "ωB97M-V against r²SCAN+rVV10": {"on_each_member's_sign": {"agree": 3, "disagree": 0}, "on_each_pair's_order": {"agree": 2, "disagree": 0, "too_close_to_tell": 1}, "mean_difference": 0.03, "mean_absolute_difference_as_percent_of_the_mean_size": 2.1, "mean_absolute_difference_in_changes_between_members_as_percent_of_their_mean_size": 0.0}, "CCSD(T) on a cluster against r²SCAN+rVV10": {"on_each_member's_sign": {"agree": 3, "disagree": 0}, "on_each_pair's_order": {"agree": 2, "disagree": 0, "too_close_to_tell": 1}, "mean_difference": 0.18, "mean_absolute_difference_as_percent_of_the_mean_size": 12.7, "mean_absolute_difference_in_changes_between_members_as_percent_of_their_mean_size": 33.3}, "RPBE against r²SCAN+rVV10": {"on_each_member's_sign": {"agree": 3, "disagree": 0}, "on_each_pair's_order": {"agree": 1, "disagree": 1, "too_close_to_tell": 1}, "mean_difference": 0.103, "mean_absolute_difference_as_percent_of_the_mean_size": 7.3, "mean_absolute_difference_in_changes_between_members_as_percent_of_their_mean_size": 177.8}}}, {"quantity": "the largest rise on the whole way from the reactants to the products, any desorption included, in eV", "methods_and_checks": ["Plane-wave PAW DFT on slabs in the DFT code, with no zero-point terms. A learned potential proposed the structures, r²SCAN+rVV10 converged them, and any other method is a single point on those. Where 17 saddles from the same search were set against experiments, mostly for small molecules on silicon and metals, r²SCAN+rVV10's energy from the gas was off by 0.38 eV on average (70% of their mean size), and too low in 16. Against seven measured activation energies of eliminations from silanes, halodisilanes and germanes in the gas, r²SCAN+rVV10 with zero-point terms was off by 0.18 eV on average (8%), and missed our mark on the changes between like reactions (0.28 eV off, or about 100% of their mean size). On those molecules ωB97M-V (7%) and CCSD(T) (5%) met our marks. The highest step of one atom's removal didn't predict the measured activation energies of eight whole etches of Si and SiO₂, and missed our mark. Three of those, all by halogens or their atoms, had a stage for which no path to a stable product was found, and the other five were off by 0.8 eV on average (about 80%). RPBE has no dispersion term, so can put a state that dispersion binds, as it does a large adsorbed molecule, far too high. The methods' agreement is therefore also counted without it. A value “on a cluster” is a hybrid's on the slab, corrected to the named method on a cluster that is cut from it, and so isn't independent of that hybrid's."], "members": [{"member": "0, (*O)₃SiF, bond to *O (a back bond)", "note": "Its own record lists a doubt.", "r²SCAN+rVV10": 1.45, "CCSD(T) on a cluster": 1.62, "HSE06-D3(BJ)": 1.44, "rev-vdW-DF2": 1.4, "RPBE": 1.46, "ωB97M-V": 1.48}, {"member": "1, (*O)₂SiF₂, bond to *O (a back bond)", "note": "Its own record lists a doubt.", "r²SCAN+rVV10": 1.36, "CCSD(T) on a cluster": 1.56, "HSE06-D3(BJ)": 1.41, "rev-vdW-DF2": 1.34, "RPBE": 1.53, "ωB97M-V": 1.39}, {"member": "2, (*O)SiF₃, bond to *O (a back bond)", "note": "Its own record lists a doubt.", "r²SCAN+rVV10": 1.45, "CCSD(T) on a cluster": 1.62, "HSE06-D3(BJ)": 1.55, "rev-vdW-DF2": 1.5, "RPBE": 1.58, "ωB97M-V": 1.48}], "agreement": {"margin": 0.03, "all methods but CCSD(T) on a cluster and RPBE": {"on_each_member's_sign": {"agree": 3, "disagree": 0}, "on_each_pair's_order": {"agree": 1, "disagree": 0, "too_close_to_tell": 2}}, "all methods": {"on_each_member's_sign": {"agree": 3, "disagree": 0}, "on_each_pair's_order": {"agree": 1, "disagree": 1, "too_close_to_tell": 1}}, "HSE06-D3(BJ) against r²SCAN+rVV10": {"on_each_member's_sign": {"agree": 3, "disagree": 0}, "on_each_pair's_order": {"agree": 1, "disagree": 0, "too_close_to_tell": 2}, "mean_difference": 0.0467, "mean_absolute_difference_as_percent_of_the_mean_size": 3.8, "mean_absolute_difference_in_changes_between_members_as_percent_of_their_mean_size": 122.2}, "rev-vdW-DF2 against r²SCAN+rVV10": {"on_each_member's_sign": {"agree": 3, "disagree": 0}, "on_each_pair's_order": {"agree": 2, "disagree": 0, "too_close_to_tell": 1}, "mean_difference": -0.00667, "mean_absolute_difference_as_percent_of_the_mean_size": 2.8, "mean_absolute_difference_in_changes_between_members_as_percent_of_their_mean_size": 111.1}, "ωB97M-V against r²SCAN+rVV10": {"on_each_member's_sign": {"agree": 3, "disagree": 0}, "on_each_pair's_order": {"agree": 2, "disagree": 0, "too_close_to_tell": 1}, "mean_difference": 0.03, "mean_absolute_difference_as_percent_of_the_mean_size": 2.1, "mean_absolute_difference_in_changes_between_members_as_percent_of_their_mean_size": 0.0}, "CCSD(T) on a cluster against r²SCAN+rVV10": {"on_each_member's_sign": {"agree": 3, "disagree": 0}, "on_each_pair's_order": {"agree": 2, "disagree": 0, "too_close_to_tell": 1}, "mean_difference": 0.18, "mean_absolute_difference_as_percent_of_the_mean_size": 12.7, "mean_absolute_difference_in_changes_between_members_as_percent_of_their_mean_size": 33.3}, "RPBE against r²SCAN+rVV10": {"on_each_member's_sign": {"agree": 3, "disagree": 0}, "on_each_pair's_order": {"agree": 1, "disagree": 1, "too_close_to_tell": 1}, "mean_difference": 0.103, "mean_absolute_difference_as_percent_of_the_mean_size": 7.3, "mean_absolute_difference_in_changes_between_members_as_percent_of_their_mean_size": 177.8}}}, {"quantity": "the saddle's energy from the gas, in eV", "methods_and_checks": ["Plane-wave PAW DFT on slabs in the DFT code, with no zero-point terms. A learned potential proposed the structures, r²SCAN+rVV10 converged them, and any other method is a single point on those. Where 17 saddles from the same search were set against experiments, mostly for small molecules on silicon and metals, r²SCAN+rVV10's energy from the gas was off by 0.38 eV on average (70% of their mean size), and too low in 16. Against seven measured activation energies of eliminations from silanes, halodisilanes and germanes in the gas, r²SCAN+rVV10 with zero-point terms was off by 0.18 eV on average (8%), and missed our mark on the changes between like reactions (0.28 eV off, or about 100% of their mean size). On those molecules ωB97M-V (7%) and CCSD(T) (5%) met our marks. The highest step of one atom's removal didn't predict the measured activation energies of eight whole etches of Si and SiO₂, and missed our mark. Three of those, all by halogens or their atoms, had a stage for which no path to a stable product was found, and the other five were off by 0.8 eV on average (about 80%). RPBE has no dispersion term, so can put a state that dispersion binds, as it does a large adsorbed molecule, far too high. The methods' agreement is therefore also counted without it. A value “on a cluster” is a hybrid's on the slab, corrected to the named method on a cluster that is cut from it, and so isn't independent of that hybrid's."], "members": [{"member": "0, (*O)₃SiF, bond to *O (a back bond)", "note": "Its own record lists a doubt.", "r²SCAN+rVV10": 0.96, "CCSD(T) on a cluster": 1.19, "HSE06-D3(BJ)": 0.98, "rev-vdW-DF2": 0.97, "RPBE": 1.34, "ωB97M-V": 1.05}, {"member": "1, (*O)₂SiF₂, bond to *O (a back bond)", "note": "Its own record lists a doubt.", "r²SCAN+rVV10": 0.84, "CCSD(T) on a cluster": 1.16, "HSE06-D3(BJ)": 0.91, "rev-vdW-DF2": 0.86, "RPBE": 1.43, "ωB97M-V": 0.97}, {"member": "2, (*O)SiF₃, bond to *O (a back bond)", "note": "Its own record lists a doubt.", "r²SCAN+rVV10": 0.84, "CCSD(T) on a cluster": 1.13, "HSE06-D3(BJ)": 0.96, "rev-vdW-DF2": 0.94, "RPBE": 1.4, "ωB97M-V": 0.99}], "agreement": {"margin": 0.03, "all methods but CCSD(T) on a cluster and RPBE": {"on_each_member's_sign": {"agree": 3, "disagree": 0}, "on_each_pair's_order": {"agree": 1, "disagree": 0, "too_close_to_tell": 2}}, "all methods": {"on_each_member's_sign": {"agree": 3, "disagree": 0}, "on_each_pair's_order": {"agree": 0, "disagree": 2, "too_close_to_tell": 1}}, "HSE06-D3(BJ) against r²SCAN+rVV10": {"on_each_member's_sign": {"agree": 3, "disagree": 0}, "on_each_pair's_order": {"agree": 1, "disagree": 0, "too_close_to_tell": 2}, "mean_difference": 0.07, "mean_absolute_difference_as_percent_of_the_mean_size": 8.0, "mean_absolute_difference_in_changes_between_members_as_percent_of_their_mean_size": 83.3}, "rev-vdW-DF2 against r²SCAN+rVV10": {"on_each_member's_sign": {"agree": 3, "disagree": 0}, "on_each_pair's_order": {"agree": 1, "disagree": 0, "too_close_to_tell": 2}, "mean_difference": 0.0433, "mean_absolute_difference_as_percent_of_the_mean_size": 4.9, "mean_absolute_difference_in_changes_between_members_as_percent_of_their_mean_size": 75.0}, "ωB97M-V against r²SCAN+rVV10": {"on_each_member's_sign": {"agree": 3, "disagree": 0}, "on_each_pair's_order": {"agree": 2, "disagree": 0, "too_close_to_tell": 1}, "mean_difference": 0.123, "mean_absolute_difference_as_percent_of_the_mean_size": 14.0, "mean_absolute_difference_in_changes_between_members_as_percent_of_their_mean_size": 50.0}, "CCSD(T) on a cluster against r²SCAN+rVV10": {"on_each_member's_sign": {"agree": 3, "disagree": 0}, "on_each_pair's_order": {"agree": 1, "disagree": 0, "too_close_to_tell": 2}, "mean_difference": 0.28, "mean_absolute_difference_as_percent_of_the_mean_size": 31.8, "mean_absolute_difference_in_changes_between_members_as_percent_of_their_mean_size": 75.0}, "RPBE against r²SCAN+rVV10": {"on_each_member's_sign": {"agree": 3, "disagree": 0}, "on_each_pair's_order": {"agree": 0, "disagree": 2, "too_close_to_tell": 1}, "mean_difference": 0.51, "mean_absolute_difference_as_percent_of_the_mean_size": 58.0, "mean_absolute_difference_in_changes_between_members_as_percent_of_their_mean_size": 175.0}}}, {"quantity": "the adsorption energy, in eV", "methods_and_checks": ["Plane-wave PAW DFT on slabs in the DFT code, with no zero-point terms. A learned potential proposed the structures, r²SCAN+rVV10 converged them, and any other method is a single point on those. Where 17 saddles from the same search were set against experiments, mostly for small molecules on silicon and metals, r²SCAN+rVV10's energy from the gas was off by 0.38 eV on average (70% of their mean size), and too low in 16. Against seven measured activation energies of eliminations from silanes, halodisilanes and germanes in the gas, r²SCAN+rVV10 with zero-point terms was off by 0.18 eV on average (8%), and missed our mark on the changes between like reactions (0.28 eV off, or about 100% of their mean size). On those molecules ωB97M-V (7%) and CCSD(T) (5%) met our marks. The highest step of one atom's removal didn't predict the measured activation energies of eight whole etches of Si and SiO₂, and missed our mark. Three of those, all by halogens or their atoms, had a stage for which no path to a stable product was found, and the other five were off by 0.8 eV on average (about 80%). RPBE has no dispersion term, so can put a state that dispersion binds, as it does a large adsorbed molecule, far too high. The methods' agreement is therefore also counted without it. A value “on a cluster” is a hybrid's on the slab, corrected to the named method on a cluster that is cut from it, and so isn't independent of that hybrid's."], "members": [{"member": "0, (*O)₃SiF, bond to *O (a back bond)", "note": "Its own record lists a doubt.", "r²SCAN+rVV10": -0.49, "CCSD(T) on a cluster": -0.42, "HSE06-D3(BJ)": -0.46, "rev-vdW-DF2": -0.43, "RPBE": -0.11, "ωB97M-V": -0.43}, {"member": "1, (*O)₂SiF₂, bond to *O (a back bond)", "note": "Its own record lists a doubt.", "r²SCAN+rVV10": -0.52, "CCSD(T) on a cluster": -0.41, "HSE06-D3(BJ)": -0.5, "rev-vdW-DF2": -0.48, "RPBE": -0.1, "ωB97M-V": -0.42}, {"member": "2, (*O)SiF₃, bond to *O (a back bond)", "note": "Its own record lists a doubt.", "CCSD(T) on a cluster": -0.48, "HSE06-D3(BJ)": -0.59, "rev-vdW-DF2": -0.57, "RPBE": -0.18, "ωB97M-V": -0.49}]}, {"quantity": "the reaction energy, in eV", "methods_and_checks": ["Plane-wave PAW DFT on slabs in the DFT code, with no zero-point terms. A learned potential proposed the structures, r²SCAN+rVV10 converged them, and any other method is a single point on those. Where 17 saddles from the same search were set against experiments, mostly for small molecules on silicon and metals, r²SCAN+rVV10's energy from the gas was off by 0.38 eV on average (70% of their mean size), and too low in 16. Against seven measured activation energies of eliminations from silanes, halodisilanes and germanes in the gas, r²SCAN+rVV10 with zero-point terms was off by 0.18 eV on average (8%), and missed our mark on the changes between like reactions (0.28 eV off, or about 100% of their mean size). On those molecules ωB97M-V (7%) and CCSD(T) (5%) met our marks. The highest step of one atom's removal didn't predict the measured activation energies of eight whole etches of Si and SiO₂, and missed our mark. Three of those, all by halogens or their atoms, had a stage for which no path to a stable product was found, and the other five were off by 0.8 eV on average (about 80%). RPBE has no dispersion term, so can put a state that dispersion binds, as it does a large adsorbed molecule, far too high. The methods' agreement is therefore also counted without it. A value “on a cluster” is a hybrid's on the slab, corrected to the named method on a cluster that is cut from it, and so isn't independent of that hybrid's."], "members": [{"member": "0, (*O)₃SiF, bond to *O (a back bond)", "note": "Its own record lists a doubt. It's to the lowest product found, which is at another bond or site than the path. The path's own is -0.56 eV in r²SCAN+rVV10.", "r²SCAN+rVV10": -1.1, "CCSD(T) on a cluster": -1.0, "HSE06-D3(BJ)": -1.08, "rev-vdW-DF2": -1.02, "RPBE": -0.79, "ωB97M-V": -1.08}, {"member": "1, (*O)₂SiF₂, bond to *O (a back bond)", "note": "Its own record lists a doubt. It's to the lowest product found. The path's own is -0.03 eV in r²SCAN+rVV10.", "r²SCAN+rVV10": -0.09, "CCSD(T) on a cluster": 0.03, "HSE06-D3(BJ)": -0.15, "rev-vdW-DF2": -0.13, "RPBE": -0.13, "ωB97M-V": -0.05}, {"member": "2, (*O)SiF₃, bond to *O (a back bond)", "note": "Its own record lists a doubt. It's to the lowest product found. The path's own is +0.69 eV in r²SCAN+rVV10.", "r²SCAN+rVV10": 0.43, "CCSD(T) on a cluster": 0.5, "HSE06-D3(BJ)": 0.47, "rev-vdW-DF2": 0.4, "RPBE": 0.2, "ωB97M-V": 0.44}], "agreement": {"margin": 0.03, "all methods but CCSD(T) on a cluster and RPBE": {"on_each_member's_sign": {"agree": 3, "disagree": 0}, "on_each_pair's_order": {"agree": 3, "disagree": 0}}, "all methods": {"on_each_member's_sign": {"agree": 2, "disagree": 0, "too_close_to_tell": 1}, "on_each_pair's_order": {"agree": 3, "disagree": 0}}, "HSE06-D3(BJ) against r²SCAN+rVV10": {"on_each_member's_sign": {"agree": 3, "disagree": 0}, "on_each_pair's_order": {"agree": 3, "disagree": 0}, "mean_difference": 0.0, "mean_absolute_difference_as_percent_of_the_mean_size": 7.4, "mean_absolute_difference_in_changes_between_members_as_percent_of_their_mean_size": 6.5}, "rev-vdW-DF2 against r²SCAN+rVV10": {"on_each_member's_sign": {"agree": 3, "disagree": 0}, "on_each_pair's_order": {"agree": 3, "disagree": 0}, "mean_difference": 0.00333, "mean_absolute_difference_as_percent_of_the_mean_size": 9.3, "mean_absolute_difference_in_changes_between_members_as_percent_of_their_mean_size": 7.8}, "ωB97M-V against r²SCAN+rVV10": {"on_each_member's_sign": {"agree": 3, "disagree": 0}, "on_each_pair's_order": {"agree": 3, "disagree": 0}, "mean_difference": 0.0233, "mean_absolute_difference_as_percent_of_the_mean_size": 4.3, "mean_absolute_difference_in_changes_between_members_as_percent_of_their_mean_size": 2.0}, "CCSD(T) on a cluster against r²SCAN+rVV10": {"on_each_member's_sign": {"agree": 2, "disagree": 0, "too_close_to_tell": 1}, "on_each_pair's_order": {"agree": 3, "disagree": 0}, "mean_difference": 0.0967, "mean_absolute_difference_as_percent_of_the_mean_size": 17.9, "mean_absolute_difference_in_changes_between_members_as_percent_of_their_mean_size": 3.3}, "RPBE against r²SCAN+rVV10": {"on_each_member's_sign": {"agree": 3, "disagree": 0}, "on_each_pair's_order": {"agree": 3, "disagree": 0}, "mean_difference": 0.0133, "mean_absolute_difference_as_percent_of_the_mean_size": 35.8, "mean_absolute_difference_in_changes_between_members_as_percent_of_their_mean_size": 35.3}}}]}